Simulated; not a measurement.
{"formula": "Sr2MgZnBi4", "space_group": "I-4m2", "property": "electric field gradients and quadrupole couplings", "method": {"name": "r²SCAN+rVV10", "program": "dft", "known_error": "In our tests on 74 crystals, 83 quadrupole couplings of various elements lay typically 10% from the measured ones, and within 25% four times in five, though small ones can be far off."}, "notes": ["The gradients are for atoms at rest. Vzz is the tensor's principal value of largest size. A coupling is the size of eQVzz/h, for the isotope's tabulated quadrupole moment Q (Stone, IAEA, INDC(NDS)-0833, 2021, and for Bi arXiv:2503.19488). A site's number counts its element's sites in the structure's order. The gradients are calculated with harder PAW data than usual, which can change the gradients at elements other than Bi by about a tenth.", "Spin–orbit coupling is left out, which can move the gradients at and beside Bi. In our tests it moved some heavy elements' by next to nothing, and Bi's in Bi₂Se₃ by over half."], "caution": "Some of these results are doubtful; see the notes after them.", "values": {"sites": {"Sr": {"Vzz_1e21_V_per_m2": 0.82, "asymmetry": 0.31, "isotope": "87Sr", "quadrupole_coupling_size_MHz": 6.04, "highest_NQR_line_MHz": 0.999}, "Mg": {"Vzz_1e21_V_per_m2": -0.36, "asymmetry": 0.0, "isotope": "25Mg", "quadrupole_coupling_size_MHz": 1.75, "highest_NQR_line_MHz": 0.525}, "Zn": {"Vzz_1e21_V_per_m2": 0.01}, "Bi1": {"Vzz_1e21_V_per_m2": -31.4, "asymmetry": 0.19, "Vzz_axis": "at right angles to c", "isotope": "209Bi", "quadrupole_coupling_size_MHz": 320, "highest_NQR_line_MHz": 53.2}, "Bi2": {"Vzz_1e21_V_per_m2": -107, "asymmetry": 0.28, "Vzz_axis": "along c", "isotope": "209Bi", "quadrupole_coupling_size_MHz": 1088, "highest_NQR_line_MHz": 180}}}, "structure": {"cell": {"a": 4.546, "c": 23.491}, "sites": [["Sr", "4e", 0, 0, 0.1133], ["Mg", "2c", 0, 0.5, 0.25], ["Zn", "2d", 0, 0.5, 0.75], ["Bi", "4e", 0, 0, 0.3272], ["Bi", "4f", 0, 0.5, 0.5009]], "relaxed_in": "r²SCAN+rVV10", "starting_structure": "a calculated one from the Open Quantum Materials Database"}, "ground_state": {"method": "r²SCAN+rVV10", "program": "dft", "energy_above_hull_meV_per_atom": 10, "magnetic_order": "none"}, "notes_on_the_results": {"notes": ["By Löwdin's projections, Bi1's p orbital along the axis of Vzz holds 1.50 electrons, and the two across it 1.41 each on average; Bi2's p orbital along the axis of Vzz holds 1.47 electrons, and the two across it 0.96 each on average. These counts move charge from anions to cations, so they compare only between sites with like neighbours, and to about 0.03 electron. In our tests such counts followed large changes of a gradient, but not always those of about 10%.", "At Sr, Mg and Zn, a coarser mesh of k-points may change the gradient by up to a quarter, or by 0.04 × 10²¹ V/m² where it is small.", "At Zn the asymmetry comes out as 0.00, and 67Zn's coupling and highest NQR line as 0.034 and 0.01 MHz. Only Vzz is given as a value, and it shows only that the gradient is near zero, since in a metal so small a one may be mostly the k-mesh's noise."]}, "run_times": {"this_property": ["r²SCAN+rVV10 single point with electric field gradients, 2 runs (8 atoms, 800 eV cutoff): 54 s (800 k-points) and 93 s (1,944 k-points) on 16 vCPUs (AMD EPYC).", "r²SCAN+rVV10 single point (8 atoms, 512 k-points): 54 s on 4 vCPUs (AMD EPYC).", "Together these used 43 vCPU-minutes."]}}